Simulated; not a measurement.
{"formula": "KNaCuF6", "space_group": "P312", "property": "orbital make-up of the electronic states", "method": {"name": "r²SCAN, with Löwdin's projections of the states", "program": "our DFT code", "known_error": "In our tests on 61 crystals, our DFT code and VASP agreed within 0.05 eV on a centre and 1 point on a share nine times in ten, but another choice of orbitals often changes a share by 10 to 60% of itself, and typically moves a centre by 0.1 eV, or by 0.3 for an early metal's d and 0.7 for a metal's p."}, "notes": ["Our DFT code projects the states on free atoms' orbitals, made orthogonal by Löwdin's method, and our own script averages over energy, so counts and shares are approximate.", "A shell's centre is the mean energy of the middle 80% of its filled states, over all its element's atoms, and its marks are the means around their 10% and 90% points. Its count includes its share of the bonds, so a formally empty shell has one too.", "What a shell has below the lowest energy that is counted, as in the 2s bands of N, O and F, is left out, so its count can be short.", "Energies are from the valence-band top, and states are counted down to −12 eV, or −17 for K 3p. A shell may have gaps between its marks, so its centre is a mean and needn't be a level. Weight in a distant band can pull a mark far out, and the centre too.", "The shares of the highest filled and the lowest empty state are means over any states that are degenerate with them. Those within 0.3 eV can differ, since a flatter band nearby can outweigh that state.", "The rest of the states lies in shells that aren't named, such as most elements' outer s, or in no orbital, as between the atoms. Most metals' empty p shells aren't projected on, so their neighbours' counts and shares take in part of that weight.", "The remaining notes are on the crystal's structure and ground state.", "r²SCAN can choose the wrong magnetic order, or give one to a crystal that really has none."], "caution": "The crystal's structure or ground state is in some doubt; see the notes after the results.", "values": {"filled_shells": {"K 3p": {"electrons_per_atom": 6.0, "centre_eV": -9.69, "lower_mark_eV": -9.7, "upper_mark_eV": -9.6}, "Cu 3d": {"electrons_per_atom": 8.5, "centre_eV": -4.29, "lower_mark_eV": -5.7, "upper_mark_eV": -1.3}, "F 2p": {"electrons_per_atom": 5.6, "centre_eV": -1.98, "lower_mark_eV": -4.5, "upper_mark_eV": -0.8}}, "shares_within_0.3_eV_of_the_valence_band_top_percent": {"F 2p": 69, "Cu 3d": 29, "the rest": 2}, "shares_within_0.3_eV_of_the_conduction_band_bottom_percent": {"F 2p": 62, "Cu 3d": 36, "the rest": 3}, "shares_of_the_highest_filled_state_percent": {"F 2p": 70, "Cu 3d": 28, "the rest": 2}, "shares_of_the_lowest_empty_state_percent": {"F 2p": 61, "Cu 3d": 36, "the rest": 3}, "other_spins_edge_below_the_valence_band_top_eV": 0.62, "other_spins_edge_above_the_conduction_band_bottom_eV": 0.55, "top_and_bottom_have_opposite_spins": false}, "structure": {"cell": {"a": 5.526, "c": 5.425}, "sites": [["K", "1a", 0, 0, 0], ["Na", "1d", "1/3", "2/3", 0.5], ["Cu", "1f", "2/3", "1/3", 0.5], ["F", "6l", 0.4001, 0.0595, 0.6926]], "relaxed_in": "r²SCAN", "starting_structure": "a calculated one from the Alexandria database"}, "ground_state": {"method": "r²SCAN", "program": "our DFT code", "energy_above_hull_meV_per_atom": 39, "magnetic_order": "ferromagnetic", "kind_of_order_is_decided_in_this_method": false}, "notes_on_the_results": {"notes": ["The highest energy at which K 3p holds most of the states is −9.63 eV, and the next band begins 3.60 eV above that.", "The remaining notes are on the crystal's structure and ground state.", "The magnetic order is undecided, since the lowest states are too close to rank with confidence.", "A distortion to a lower symmetry strains the crystal by up to 2.8% and shifts atoms by up to 0.08 Å, which is averaged out in the structure that is given.", "Without a U, the gap in r²SCAN of a compound with moments on an open d shell can be several times too narrow."]}, "run_times": {"this_property": ["Our DFT code, r²SCAN single point with density of states (9 atoms, 6×6×6 k-mesh, 1,440-point k-mesh for the density of states, spin-polarised): 82 s on 16 vCPUs (Intel Xeon)."]}}